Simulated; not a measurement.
{"formula": "B17H17S2", "space_group": "P-1", "property": "orbital make-up of the electronic states", "method": {"name": "r²SCAN+rVV10, with Löwdin's projections of the states", "program": "our DFT code", "known_error": "In our tests on 61 crystals, our DFT code and VASP agreed within 0.05 eV on a centre and 1 point on a share nine times in ten, but another choice of orbitals often changes a share by 10 to 60% of itself, and typically moves a centre by 0.1 eV, or by 0.3 for an early metal's d and 0.7 for a metal's p."}, "notes": ["Our DFT code projects the states on free atoms' orbitals, made orthogonal by Löwdin's method, and our own script averages over energy, so counts and shares are approximate.", "A shell's centre is the mean energy of the middle 80% of its filled states, over all its element's atoms, and its marks are the means around their 10% and 90% points. Its count includes its share of the bonds, so a formally empty shell has one too.", "Energies are from the valence-band top, and states are counted down to −12 eV, or −17 for B 2p and S 3p. A shell may have gaps between its marks, so its centre is a mean and needn't be a level. Weight in a distant band can pull a mark far out, and the centre too.", "The shares of the highest filled and the lowest empty state are means over any states that are degenerate with them. Those within 0.3 eV can differ, since a flatter band nearby can outweigh that state.", "The rest of the states lies in shells that aren't named, such as most elements' outer s, or in no orbital, as between the atoms.", "The remaining notes are on the crystal's structure and ground state.", "In a crystal of molecules, the gap in r²SCAN+rVV10 was typically 35 to 45% narrower than by G₀W₀ in our tests."], "values": {"filled_shells": {"B 2p": {"electrons_per_atom": 2.4, "centre_eV": -3.88, "lower_mark_eV": null, "upper_mark_eV": -1.0}, "H 1s": {"electrons_per_atom": 0.9, "centre_eV": -3.41, "lower_mark_eV": -7.4, "upper_mark_eV": -1.3}, "S 3p": {"electrons_per_atom": 4.0, "centre_eV": -3.35, "lower_mark_eV": -7.7, "upper_mark_eV": -0.6}}, "shares_within_0.3_eV_of_the_valence_band_top_percent": {"B 2p": 73, "S 3p": 15, "H 1s": 10, "the rest": 2}, "shares_within_0.3_eV_of_the_conduction_band_bottom_percent": {"B 2p": 75, "S 3p": 16, "H 1s": 4, "the rest": 5}, "shares_of_the_highest_filled_state_percent": {"B 2p": 74, "S 3p": 14, "H 1s": 11, "the rest": 2}, "shares_of_the_lowest_empty_state_percent": {"B 2p": 75, "S 3p": 16, "H 1s": 4, "the rest": 5}}, "structure": {"cell": {"a": 6.849, "b": 9.621, "c": 11.479, "alpha": 100.58, "beta": 97.32, "gamma": 110.26}, "sites": [["B", "2i", 0.039, 0.1073, 0.2209], ["B", "2i", 0.0666, 0.7564, 0.8133], ["B", "2i", 0.0777, 0.2821, 0.3366], ["B", "2i", 0.1588, 0.6611, 0.6997], ["B", "2i", 0.1795, 0.0687, 0.7795], ["B", "2i", 0.2125, 0.2313, 0.728], ["B", "2i", 0.2193, 0.9509, 0.8665], ["B", "2i", 0.274, 0.0811, 0.6457], ["B", "2i", 0.2934, 0.2663, 0.8844], ["B", "2i", 0.3321, 0.6678, 0.2296], ["B", "2i", 0.3441, 0.8278, 0.8023], ["B", "2i", 0.3611, 0.8142, 0.6538], ["B", "2i", 0.3895, 0.0049, 0.7568], ["B", "2i", 0.4188, 0.6784, 0.082], ["B", "2i", 0.4381, 0.2738, 0.659], ["B", "2i", 0.4442, 0.8603, 0.3314], ["B", "2i", 0.4583, 0.3859, 0.8067], ["H", "2i", 0.0086, 0.6881, 0.8868], ["H", "2i", 0.0597, 0.2561, 0.6935], ["H", "2i", 0.077, 0.133, 0.3365], ["H", "2i", 0.1538, 0.5366, 0.6978], ["H", "2i", 0.19, 0.1063, 0.181], ["H", "2i", 0.1744, 0.0047, 0.5486], ["H", "2i", 0.1575, 0.5862, 0.2292], ["H", "2i", 0.2011, 0.312, 0.9533], ["H", "2i", 0.2528, 0.3756, 0.3722], ["H", "2i", 0.2608, 1.0003, 0.9731], ["H", "2i", 0.2973, 0.6001, -0.0086], ["H", "2i", 0.3473, 0.9034, 0.3978], ["H", "2i", 0.4155, 0.2208, 0.9493], ["H", "2i", 0.4468, 0.3262, 0.573], ["H", "2i", 0.4872, 0.8247, 0.8706], ["H", "2i", 0.4851, 0.517, 0.8195], ["H", "2i", 0.511, 0.8089, 0.615], ["S", "2i", 0.0995, 0.712, 0.5475], ["S", "2i", 0.325, 0.8411, 0.1583]], "relaxed_in": "r²SCAN+rVV10", "starting_structure": "a measured one from the Crystallography Open Database"}, "ground_state": {"method": "r²SCAN+rVV10", "program": "our DFT code", "energy_above_hull_meV_per_atom": 43, "magnetic_order": "none"}, "notes_on_the_results": {"notes": ["Part of B 2p lies far down, among the s bands, which pull its lower mark down to −10.1 eV, so that isn't given as a value."]}, "run_times": {"this_property": ["Our DFT code, r²SCAN+rVV10 single point with density of states (72 atoms, 36 k-points, 315-point k-mesh for the density of states): 2.8 min on 16 vCPUs (AMD EPYC)."]}}